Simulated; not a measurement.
{"series": "Responses to fields and strains: AlN with 4 Ca on cation sites and 4 X on cation sites, in a cell of 48 formula units, as a film at -1% strain", "what_changes": "the element X", "about": "These values are gathered from the members' own records, and the series may have further members that aren't given here. A pair of members is compared in the methods that have both. The methods disagree on it if two put it in opposite orders, each by more than any stated margin, and it's otherwise too close to tell if one is within that margin. Signs are counted likewise. A percentage is null where the mean size is within the margin. Agreement between methods doesn't show that they're right.", "quantities": [{"quantity": "the wurtzite phase's static permittivity along c", "methods_and_checks": ["DFT, for one domain at 0 K, from structures that the learned potential PET-MAD proposed. Each functional has its own relaxations. Against measurements, the static permittivity of stress-free cells in r²SCAN+rVV10 had errors of −35 to +15% (9 values) in AlN and its alloys."], "members": [{"member": "Ti", "r²SCAN+rVV10": 11.09, "r²SCAN": 11.16, "PBEsol": 11.92, "LDA": 11.62}, {"member": "Zr", "r²SCAN+rVV10": 11.01, "r²SCAN": 11.05, "PBEsol": 11.78, "LDA": 11.5}, {"member": "Hf", "r²SCAN+rVV10": 10.67, "r²SCAN": 10.72, "PBEsol": 11.42, "LDA": 11.15}, {"member": "Si", "r²SCAN+rVV10": 9.79, "r²SCAN": 9.81, "PBEsol": 10.47, "LDA": 10.24}], "agreement": {"margin": 0.05, "all methods": {"on_each_member's_sign": {"agree": 4, "disagree": 0}, "on_each_pair's_order": {"agree": 6, "disagree": 0}}, "r²SCAN against r²SCAN+rVV10": {"on_each_member's_sign": {"agree": 4, "disagree": 0}, "on_each_pair's_order": {"agree": 6, "disagree": 0}, "mean_difference": 0.045, "mean_absolute_difference_as_percent_of_the_mean_size": 0.4, "mean_absolute_difference_in_changes_between_members_as_percent_of_their_mean_size": 3.8}, "PBEsol against r²SCAN+rVV10": {"on_each_member's_sign": {"agree": 4, "disagree": 0}, "on_each_pair's_order": {"agree": 6, "disagree": 0}, "mean_difference": 0.758, "mean_absolute_difference_as_percent_of_the_mean_size": 7.1, "mean_absolute_difference_in_changes_between_members_as_percent_of_their_mean_size": 11.1}, "LDA against r²SCAN+rVV10": {"on_each_member's_sign": {"agree": 4, "disagree": 0}, "on_each_pair's_order": {"agree": 6, "disagree": 0}, "mean_difference": 0.488, "mean_absolute_difference_as_percent_of_the_mean_size": 4.6, "mean_absolute_difference_in_changes_between_members_as_percent_of_their_mean_size": 5.9}}}, {"quantity": "the wurtzite phase's e33, in C/m²", "methods_and_checks": ["DFT, for one domain at 0 K, from structures that the learned potential PET-MAD proposed. Each functional has its own relaxations. Against measurements, the constants e of stress-free cells in r²SCAN+rVV10 had errors of −13 to +24% (14 values) in AlN and its alloys."], "members": [{"member": "Ti", "r²SCAN+rVV10": 1.45, "r²SCAN": 1.4, "PBEsol": 1.55, "LDA": 1.62}, {"member": "Zr", "r²SCAN+rVV10": 1.5, "r²SCAN": 1.45, "PBEsol": 1.59, "LDA": 1.67}, {"member": "Hf", "r²SCAN+rVV10": 1.49, "r²SCAN": 1.44, "PBEsol": 1.57, "LDA": 1.65}, {"member": "Si", "r²SCAN+rVV10": 1.32, "r²SCAN": 1.27, "PBEsol": 1.39, "LDA": 1.47}], "agreement": {"margin": 0.015, "all methods": {"on_each_member's_sign": {"agree": 4, "disagree": 0}, "on_each_pair's_order": {"agree": 5, "disagree": 0, "too_close_to_tell": 1}}, "r²SCAN against r²SCAN+rVV10": {"on_each_member's_sign": {"agree": 4, "disagree": 0}, "on_each_pair's_order": {"agree": 5, "disagree": 0, "too_close_to_tell": 1}, "mean_difference": -0.05, "mean_absolute_difference_as_percent_of_the_mean_size": 3.5, "mean_absolute_difference_in_changes_between_members_as_percent_of_their_mean_size": 0.0}, "PBEsol against r²SCAN+rVV10": {"on_each_member's_sign": {"agree": 4, "disagree": 0}, "on_each_pair's_order": {"agree": 5, "disagree": 0, "too_close_to_tell": 1}, "mean_difference": 0.085, "mean_absolute_difference_as_percent_of_the_mean_size": 5.9, "mean_absolute_difference_in_changes_between_members_as_percent_of_their_mean_size": 17.2}, "LDA against r²SCAN+rVV10": {"on_each_member's_sign": {"agree": 4, "disagree": 0}, "on_each_pair's_order": {"agree": 5, "disagree": 0, "too_close_to_tell": 1}, "mean_difference": 0.162, "mean_absolute_difference_as_percent_of_the_mean_size": 11.3, "mean_absolute_difference_in_changes_between_members_as_percent_of_their_mean_size": 12.1}}}, {"quantity": "the wurtzite phase's d33 with its plane clamped, in pm/V", "methods_and_checks": ["DFT, for one domain at 0 K, from structures that the learned potential PET-MAD proposed. Each functional has its own relaxations. Against measurements, the constants d of stress-free cells in r²SCAN+rVV10 had errors of −22 to +28% (9 values) in AlN and its alloys."], "members": [{"member": "Ti", "r²SCAN+rVV10": 4.51, "r²SCAN": 4.37, "PBEsol": 5.22, "LDA": 5.25}, {"member": "Zr", "r²SCAN+rVV10": 4.82, "r²SCAN": 4.65, "PBEsol": 5.54, "LDA": 5.59}, {"member": "Hf", "r²SCAN+rVV10": 4.75, "r²SCAN": 4.59, "PBEsol": 5.44, "LDA": 5.47}, {"member": "Si", "r²SCAN+rVV10": 3.71, "r²SCAN": 3.56, "PBEsol": 4.2, "LDA": 4.22}], "agreement": {"margin": 0.05, "all methods": {"on_each_member's_sign": {"agree": 4, "disagree": 0}, "on_each_pair's_order": {"agree": 6, "disagree": 0}}, "r²SCAN against r²SCAN+rVV10": {"on_each_member's_sign": {"agree": 4, "disagree": 0}, "on_each_pair's_order": {"agree": 6, "disagree": 0}, "mean_difference": -0.155, "mean_absolute_difference_as_percent_of_the_mean_size": 3.5, "mean_absolute_difference_in_changes_between_members_as_percent_of_their_mean_size": 2.8}, "PBEsol against r²SCAN+rVV10": {"on_each_member's_sign": {"agree": 4, "disagree": 0}, "on_each_pair's_order": {"agree": 6, "disagree": 0}, "mean_difference": 0.653, "mean_absolute_difference_as_percent_of_the_mean_size": 14.7, "mean_absolute_difference_in_changes_between_members_as_percent_of_their_mean_size": 19.9}, "LDA against r²SCAN+rVV10": {"on_each_member's_sign": {"agree": 4, "disagree": 0}, "on_each_pair's_order": {"agree": 6, "disagree": 0}, "mean_difference": 0.685, "mean_absolute_difference_as_percent_of_the_mean_size": 15.4, "mean_absolute_difference_in_changes_between_members_as_percent_of_their_mean_size": 22.4}}}, {"quantity": "the wurtzite phase's thickness coupling kt², in %", "methods_and_checks": ["DFT, for one domain at 0 K, from structures that the learned potential PET-MAD proposed. Each functional has its own relaxations. Against measurements, the coupling of stress-free cells in r²SCAN+rVV10 had errors of −4 to +94% (7 values) in AlN and its alloys."], "members": [{"member": "Ti", "r²SCAN+rVV10": 6.2, "r²SCAN": 5.8, "PBEsol": 7.1, "LDA": 7.6}, {"member": "Zr", "r²SCAN+rVV10": 6.9, "r²SCAN": 6.4, "PBEsol": 7.8, "LDA": 8.4}, {"member": "Hf", "r²SCAN+rVV10": 7.0, "r²SCAN": 6.5, "PBEsol": 7.8, "LDA": 8.4}, {"member": "Si", "r²SCAN+rVV10": 5.4, "r²SCAN": 4.9, "PBEsol": 5.9, "LDA": 6.4}], "agreement": {"margin": 0.15, "all methods": {"on_each_member's_sign": {"agree": 4, "disagree": 0}, "on_each_pair's_order": {"agree": 5, "disagree": 0, "too_close_to_tell": 1}}, "r²SCAN against r²SCAN+rVV10": {"on_each_member's_sign": {"agree": 4, "disagree": 0}, "on_each_pair's_order": {"agree": 5, "disagree": 0, "too_close_to_tell": 1}, "mean_difference": -0.475, "mean_absolute_difference_as_percent_of_the_mean_size": 7.5, "mean_absolute_difference_in_changes_between_members_as_percent_of_their_mean_size": 5.5}, "PBEsol against r²SCAN+rVV10": {"on_each_member's_sign": {"agree": 4, "disagree": 0}, "on_each_pair's_order": {"agree": 5, "disagree": 0, "too_close_to_tell": 1}, "mean_difference": 0.775, "mean_absolute_difference_as_percent_of_the_mean_size": 12.2, "mean_absolute_difference_in_changes_between_members_as_percent_of_their_mean_size": 23.6}, "LDA against r²SCAN+rVV10": {"on_each_member's_sign": {"agree": 4, "disagree": 0}, "on_each_pair's_order": {"agree": 5, "disagree": 0, "too_close_to_tell": 1}, "mean_difference": 1.32, "mean_absolute_difference_as_percent_of_the_mean_size": 20.8, "mean_absolute_difference_in_changes_between_members_as_percent_of_their_mean_size": 27.3}}}, {"quantity": "the wurtzite phase's C33, in GPa", "methods_and_checks": ["DFT, for one domain at 0 K, from structures that the learned potential PET-MAD proposed. Each functional has its own relaxations. Against measurements, the stiffness of stress-free cells in r²SCAN+rVV10 had errors of −16 to +14% (19 values) in AlN and its alloys."], "members": [{"member": "Ti", "r²SCAN+rVV10": 322.0, "r²SCAN": 322.0, "PBEsol": 296.0, "LDA": 309.0}, {"member": "Zr", "r²SCAN+rVV10": 312.0, "r²SCAN": 311.0, "PBEsol": 287.0, "LDA": 299.0}, {"member": "Hf", "r²SCAN+rVV10": 314.0, "r²SCAN": 314.0, "PBEsol": 289.0, "LDA": 302.0}, {"member": "Si", "r²SCAN+rVV10": 357.0, "r²SCAN": 356.0, "PBEsol": 331.0, "LDA": 347.0}], "agreement": {"margin": 1.5, "all methods": {"on_each_member's_sign": {"agree": 4, "disagree": 0}, "on_each_pair's_order": {"agree": 6, "disagree": 0}}, "r²SCAN against r²SCAN+rVV10": {"on_each_member's_sign": {"agree": 4, "disagree": 0}, "on_each_pair's_order": {"agree": 6, "disagree": 0}, "mean_difference": -0.5, "mean_absolute_difference_as_percent_of_the_mean_size": 0.2, "mean_absolute_difference_in_changes_between_members_as_percent_of_their_mean_size": 2.8}, "PBEsol against r²SCAN+rVV10": {"on_each_member's_sign": {"agree": 4, "disagree": 0}, "on_each_pair's_order": {"agree": 6, "disagree": 0}, "mean_difference": -25.5, "mean_absolute_difference_as_percent_of_the_mean_size": 7.8, "mean_absolute_difference_in_changes_between_members_as_percent_of_their_mean_size": 2.8}, "LDA against r²SCAN+rVV10": {"on_each_member's_sign": {"agree": 4, "disagree": 0}, "on_each_pair's_order": {"agree": 6, "disagree": 0}, "mean_difference": -12.0, "mean_absolute_difference_as_percent_of_the_mean_size": 3.7, "mean_absolute_difference_in_changes_between_members_as_percent_of_their_mean_size": 7.0}}}]}